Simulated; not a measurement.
{"formula": "HgCd5O6", "space_group": "C2/m", "property": "electronic permittivity and Born charges", "method": {"name": "HSE06 perturbation theory, with the ions held, on the structure from r²SCAN", "program": "dft", "known_error": "In our tests of HSE06 on 19 crystals without moments, the electronic permittivity was typically 2% from the measured one, and at worst 35% too low."}, "notes": ["HSE06, or a U, can also open a gap in a crystal that is really a metal, and an insulator's response then doesn't apply to it.", "The structure's stability wasn't tested in HSE06.", "The remaining notes are on the crystal's structure and ground state.", "The ground state's two gaps alone don't show whether spin–orbit coupling has inverted the bands."], "caution": "Some of these results are doubtful; see the notes after them.", "values": {"electronic_permittivity": null, "refractive_index": null, "principal_refractive_indices": null, "birefringence": null, "reflectance_below_the_gap": null, "electronic_polarisability_Å3_per_formula_unit": null, "electronic_permittivity_tensor": null, "born_charges_e": null}, "structure": {"cell": {"a": 5.806, "b": 10.029, "c": 5.804, "beta": 109.77}, "sites": [["Hg", "2a", 0, 0, 0], ["Cd", "2d", 0, 0.5, 0.5], ["Cd", "4g", 0, 0.3333, 0], ["Cd", "4h", 0, 0.1654, 0.5], ["O", "4i", 0.2579, 0, 0.7418], ["O", "8j", 0.2459, 0.3292, 0.7474]], "relaxed_in": "r²SCAN", "starting_structure": "a calculated one from the Alexandria database"}, "ground_state": {"method": "r²SCAN", "program": "dft", "energy_above_hull_meV_per_atom": 39, "magnetic_order": "none"}, "notes_on_the_results": {"notes": ["The numbers that follow are only as calculated, and are too unsure to count as results. The response to a field didn't converge with the k-points of our usual mesh, and no finer one was run.", "Electronic permittivity ε∞, with the ions held: 5.70 along b, and from 5.62 to 5.70 in the plane of a and c, with a mean of 5.67. Well below the gap and above the vibrations, the mean gives a refractive index of 2.381, and the birefringence is 0.016.", "Born charges in e, as means over directions: Hg +2.73, Cd1 +2.52, Cd2 +2.47, Cd3 +2.54, O1 −2.53, O2 −2.55.", "The crystal has no gap in r²SCAN, and a separate run found one of 0.27 eV in HSE06. Band gap in HSE06, with spin–orbit coupling: 0.24 eV, against 0.27 eV without it. With it the least direct gap is 0.30 eV.", "Where the gap without exact exchange is narrow or closed, as it is here, HSE06's electronic permittivity can be far off.", "The remaining notes are on the crystal's structure and ground state.", "The ground state's bands, in r²SCAN, touch or overlap only slightly, and that functional can close a real gap."]}, "run_times": {"this_property": ["HSE06 single point (12 atoms, 60 k-points): 24 s on 16 vCPUs (AMD EPYC).", "HSE06 DFPT permittivity and Born charges with their ground state (12 atoms, 60 k-points): 23 min on 16 vCPUs (AMD EPYC).", "Together these used 6.2 vCPU-hours."]}}